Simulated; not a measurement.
{"formula": "Ba2PtGaAl2", "space_group": "P4mm", "property": "Bader charges", "method": {"name": "r²SCAN, with Bader's analysis of the density", "program": "our DFT code", "known_error": "In our tests on over 100 crystals, our DFT code's and VASP's mean charges of an element differed by 0.01 e in the median, and by about 0.3 e at most, in perchlorates, where our DFT code's match a calculation with all the electrons."}, "notes": ["Sites are numbered by element in the order of the structure's list, and are given only where an element's atoms differ by 0.05 e or more.", "A Bader charge is not an oxidation state: in a salt it's usually smaller, and in an alloy it also counts how the atoms share the space.", "Our own script averages the atoms' charges, and gives any maximum of the density on a bond between two like atoms of a non-metal or metalloid to those atoms.", "Electrons between the atoms, as in an electride, count as an atom's unless the density has a maximum there.", "The values leave out spin–orbit coupling."], "structure": {"cell": {"a": 4.409, "c": 8.541}, "sites": [["Ba", "1a", 0, 0, 0], ["Ba", "1b", 0.5, 0.5, 0.3629], ["Pt", "1a", 0, 0, 0.5348], ["Ga", "1b", 0.5, 0.5, 0.8625], ["Al", "2c", 0.5, 0, 0.6778]], "relaxed_in": "r²SCAN", "starting_structure": "a calculated one from the Open Quantum Materials Database"}, "values": {"mean_charges_e": {"Ba": 1.08, "Pt": -3.09, "Ga": -1.74, "Al": 1.34}, "charges_of_unlike_sites_e": {"Ba1": 1.04, "Ba2": 1.11}, "mean_basin_volumes_Å3": {"Ba": 33.4, "Pt": 41.9, "Ga": 34.9, "Al": 11.2}}, "ground_state": {"method": "r²SCAN", "program": "our DFT code", "energy_above_hull_meV_per_atom": 65, "magnetic_order": "none"}, "run_times": {"this_property": ["Our DFT code, r²SCAN single point with Bader charges (6 atoms, 512 k-points): 20 s on 4 vCPUs (AMD EPYC)."]}}